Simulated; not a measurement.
{"formula": "ZrTi2Ru3", "space_group": "P4/mmm", "property": "relaxed structure and formation energy", "method": {"name": "r²SCAN", "program": "dft", "known_error": "On alloys and other crystals with few anions or none in our tests, it missed measured formation enthalpies by 0.05 eV per atom and volumes by 1.5% on average. Its competing phases and elements may have used any of our builds. Put on one zero, their energies agreed within 0.13 meV per atom in nine of ten, but about one magnetic run in fifty ended in another state."}, "notes": ["A learned potential took the relaxation's first steps, and DFT finished it. No distortion of lower symmetry was looked for, except any that an order of spins or orbitals brings, so the crystal may be unstable against one.", "The hull is built from a list of measured and predicted phases of these elements, in the same method. Most of those were relaxed by a learned potential and then loosely by DFT, which in a few left the potential's cell as it was.", "In our tests the cohesive energies of 22 transition metals missed by 0.4 eV per atom on average, and a compound carries its elements' errors in proportion.", "The states at the Fermi level are averaged over about 0.1 eV.", "A label such as Ru1 counts that element's sites, in the structure's order.", "The formation energy is relative to ω-Zr (lower in r²SCAN than its usual form), ω-Ti (lower in r²SCAN than its usual form) and hcp Ru.", "Our list of phases has no other structure of this formula, so none was compared."], "structure": {"cell": {"a": 3.13, "c": 9.422}, "sites": [["Zr", "1a", 0, 0, 0], ["Ti", "2g", 0, 0, 0.3388], ["Ru", "1d", 0.5, 0.5, 0.5], ["Ru", "2h", 0.5, 0.5, 0.1796]], "relaxed_in": "r²SCAN", "before_relaxation": {"source": "a calculated one from the Alexandria database", "space_group": "P4/mmm", "cell": {"a": 3.135, "c": 9.531}, "sites": [["Zr", "1a", 0, 0, 0], ["Ti", "2g", 0, 0, 0.3392], ["Ru", "1d", 0.5, 0.5, 0.5], ["Ru", "2h", 0.5, 0.5, 0.1815]]}}, "values": {"formation_energy_eV_per_atom": -0.761, "energy_above_hull_meV_per_atom": 38, "cohesive_energy_eV_per_atom": 6.42, "band_gap_eV": 0.0, "states_at_fermi_level_per_eV_per_atom": 0.24, "unenhanced_sommerfeld_coefficient_mJ_per_K2_per_mol_of_atoms": 0.56, "density_g_per_cm3": 8.82, "volume_Å3_per_atom": 15.38, "magnetic_order": "none", "dimensions_of_bonding": 3, "is_polar": false, "nearest_neighbours_Å": {"Ti–Ru": 2.67, "Zr–Ru": 2.79}, "neighbours": {"Zr": "8 Ru at 2.79 Å, 4 Zr at 3.13 Å and 2 Ti at 3.19 Å", "Ti": "8 Ru (4 at 2.67 and 4 at 2.68 Å), 5 Ti (1 at 3.04 and 4 at 3.13 Å) and 1 Zr at 3.19 Å", "Ru1": "8 Ti at 2.68 Å and 6 Ru (2 at 3.02 and 4 at 3.13 Å)", "Ru2": "4 Ti at 2.67 Å, 4 Zr at 2.79 Å and 5 Ru (1 at 3.02 and 4 at 3.13 Å)"}, "lowest_mixture_of_other_formulas": [{"formula": "TiRu", "space_group": "Pm-3m", "share_of_atoms": 0.667, "formation_energy_eV_per_atom": -0.839, "structure_is_from": "the Materials Project"}, {"formula": "ZrRu", "space_group": "Pm-3m", "share_of_atoms": 0.333, "formation_energy_eV_per_atom": -0.72, "structure_is_from": "the Materials Project"}], "energy_above_that_mixture_meV_per_atom": 38}, "notes_on_the_results": {"notes": ["No lower state came from starting with parallel spins.", "Its electrons could fill whole bands, but these overlap the next by at least 1.45 eV."]}, "run_times": {"relaxation_and_ground_state": ["The learned potential PET-MAD, first guess at the structure, which DFT may not use (6 atoms): 14 s on 4 vCPUs (AMD EPYC).", "r²SCAN single point, 5 runs (6 atoms): from 7 s (100 k-points, spin-polarised) to 11 s (384 k-points, spin-polarised, light settings) on 4 vCPUs (AMD EPYC), summing to 45 s.", "r²SCAN relaxation (6 atoms, 392 k-points, 6 steps): 10 s on 4 vCPUs (AMD EPYC).", "r²SCAN relaxation (6 atoms, 968 k-points, 3 steps): 5 s on 16 vCPUs (AMD EPYC).", "r²SCAN single point with band energies (6 atoms, 486 k-points, bands at 234 k-points): 14 s on 4 vCPUs (AMD EPYC).", "Together these used 6.9 vCPU-minutes."]}}